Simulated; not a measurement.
{"formula": "KAl2(PO4)2(OH)·4H2O", "space_group": "Pba2", "property": "electric field gradients and quadrupole couplings", "method": {"name": "r²SCAN+rVV10", "program": "dft", "known_error": "In our tests on 74 crystals, 83 quadrupole couplings of various elements lay typically 10% from the measured ones, and within 25% four times in five, though small ones can be far off."}, "notes": ["The gradients are for atoms at rest. Vzz is the tensor's principal value of largest size. A coupling is the size of eQVzz/h, for the isotope's tabulated quadrupole moment Q (Stone, IAEA, INDC(NDS)-0833, 2021). A site's number counts its element's sites in the structure's order.", "Our tests had no ²H. Where water or a CH₃, NH₃ or NH₄ group turns, a measured coupling is an average, and can be far smaller.", "The remaining notes are on the crystal's structure and ground state.", "The gap in r²SCAN+rVV10 is typically 20 to 30% too narrow, by our tests."], "caution": "Some of these results are doubtful; see the notes after them.", "values": {"sites": {"K": {"Vzz_1e21_V_per_m2": -2.96, "asymmetry": 0.88, "isotope": "39K", "quadrupole_coupling_size_MHz": 4.31, "highest_NQR_line_MHz": 2.42}, "Al": {"Vzz_1e21_V_per_m2": -1.32, "asymmetry": 0.4, "Vzz_axis": "towards a neighbouring O", "isotope": "27Al", "quadrupole_coupling_size_MHz": 4.69, "highest_NQR_line_MHz": 1.37}, "H1": {"Vzz_1e21_V_per_m2": 4.4, "asymmetry": 0.08, "isotope": "2H", "quadrupole_coupling_size_MHz": 0.304, "highest_NQR_line_MHz": 0.234}, "H2": {"Vzz_1e21_V_per_m2": 3.23, "asymmetry": 0.09, "isotope": "2H", "quadrupole_coupling_size_MHz": 0.223, "highest_NQR_line_MHz": 0.172}, "H3": {"Vzz_1e21_V_per_m2": 2.95, "asymmetry": 0.09, "isotope": "2H", "quadrupole_coupling_size_MHz": 0.204, "highest_NQR_line_MHz": 0.158}, "H4": {"Vzz_1e21_V_per_m2": 3.14, "asymmetry": 0.1, "isotope": "2H", "quadrupole_coupling_size_MHz": 0.217, "highest_NQR_line_MHz": 0.168}, "H5": {"Vzz_1e21_V_per_m2": 3.34, "asymmetry": 0.08, "isotope": "2H", "quadrupole_coupling_size_MHz": 0.231, "highest_NQR_line_MHz": 0.178}, "P": {"Vzz_1e21_V_per_m2": -0.56, "asymmetry": 0.82}, "O1": {"Vzz_1e21_V_per_m2": 13.8, "asymmetry": 0.69, "isotope": "17O", "quadrupole_coupling_size_MHz": 8.52, "highest_NQR_line_MHz": 2.37}, "O2": {"Vzz_1e21_V_per_m2": 9.35, "asymmetry": 0.25, "isotope": "17O", "quadrupole_coupling_size_MHz": 5.79, "highest_NQR_line_MHz": 1.72}, "O3": {"Vzz_1e21_V_per_m2": -12.3, "asymmetry": 0.75, "isotope": "17O", "quadrupole_coupling_size_MHz": 7.6, "highest_NQR_line_MHz": 2.09}, "O4": {"Vzz_1e21_V_per_m2": 7.48, "asymmetry": 0.15, "isotope": "17O", "quadrupole_coupling_size_MHz": 4.63, "highest_NQR_line_MHz": 1.38}, "O5": {"Vzz_1e21_V_per_m2": 9.33, "asymmetry": 0.32, "isotope": "17O", "quadrupole_coupling_size_MHz": 5.78, "highest_NQR_line_MHz": 1.7}, "O6": {"Vzz_1e21_V_per_m2": 10.0, "asymmetry": 0.11, "isotope": "17O", "quadrupole_coupling_size_MHz": 6.21, "highest_NQR_line_MHz": 1.86}, "O7": {"Vzz_1e21_V_per_m2": -12.7, "asymmetry": 0.78, "isotope": "17O", "quadrupole_coupling_size_MHz": 7.86, "highest_NQR_line_MHz": 2.16}}}, "structure": {"cell": {"a": 9.239, "b": 9.784, "c": 5.455}, "sites": [["K", "2a", 0, 0, -0.0121], ["Al", "4c", 0.143, 0.3916, 0.0412], ["H", "2b", 0, 0.5, 0.3631], ["H", "4c", 0.0153, 0.7354, 0.3512], ["H", "4c", 0.1501, 0.2217, 0.3891], ["H", "4c", 0.2091, 0.8759, 0.4342], ["H", "4c", 0.2381, 0.5325, 0.4114], ["P", "4c", 0.1466, 0.6744, 0.7867], ["O", "2b", 0, 0.5, 0.1868], ["O", "4c", 0.0195, 0.3294, 0.8025], ["O", "4c", 0.0753, 0.2425, 0.2644], ["O", "4c", 0.1854, 0.7045, 0.5169], ["O", "4c", 0.2141, 0.5361, 0.8564], ["O", "4c", 0.202, 0.7867, 0.9573], ["O", "4c", 0.2288, 0.9519, 0.3199]], "relaxed_in": "r²SCAN+rVV10", "starting_structure": "a calculated one from the Materials Project"}, "ground_state": {"method": "r²SCAN+rVV10", "program": "dft", "energy_above_hull_meV_per_atom": 0, "magnetic_order": "none"}, "notes_on_the_results": {"notes": ["By Löwdin's projections, Al's p orbital along the axis of Vzz holds 0.41 electrons, and the two across it 0.41 each on average. These counts move charge from anions to cations, so they compare only between sites with like neighbours, and to about 0.03 electron. In our tests an imbalance of under 0.2 electron followed the gradient poorly.", "Where the asymmetry is near 1, Vzz's sign and axis say little."]}, "run_times": {"this_property": ["r²SCAN+rVV10 single point with electric field gradients (54 atoms, 90 k-points): 22 s on 16 vCPUs (AMD EPYC).", "r²SCAN+rVV10 single point (54 atoms, 90 k-points): 44 s on 16 vCPUs (AMD EPYC).", "Together these used 18 vCPU-minutes."]}}